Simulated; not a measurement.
{"film": "amorphous In–Ga–Zn oxide (In:Ga:Zn = 1:1:2)", "defect": "one added H", "method": "Plane-wave PAW DFT in VASP 6.6.1, with the potentials In_d, Ga_d_GW, Zn, O and H, at 450 eV, in a periodic amorphous cell of about 72 metal atoms, made self-consistent at the one k-point (¼, ¼, ¼). Each run begins with a rough one in PBEsol, which in a charged cell gives a BRMIX warning, as it starts from neutral atoms. Every run is a single point at a structure that r²SCAN relaxed in our DFT code, in a cell that a learned potential had quenched. A defect's structure is a minimum from a search about one site. It needn't be the lowest there, nor its charge the stable one. The cell has one defect for about 100 O, and a uniform background cancels any charge. Its O are matched to the perfect film's by the least movement, which also names any vacant site, and a distance from the defect is from the nearest of that site and its H. r²SCAN and LAK are meta-GGAs, and HSE06 is a screened hybrid. A quadrupole coupling, as NMR sees it, is C_Q = eQV_zz/h, where V_zz is the largest principal value in size of the electric field gradient at the nucleus, with the atoms at rest and no spin. η is that tensor's asymmetry, from 0 to 1, and near 1 the sign of C_Q means little. Q is 2.85783 for ²H, −25.58 for ¹⁷O, 772 for ¹¹⁵In, 107 for ⁷¹Ga and 122 for ⁶⁷Zn, in mb (Pyykkö, Mol. Phys. 116, 1328, 2018), the last good to 8%. The cores are frozen, so their polarisation is left out. The atoms described are any H, any hydroxyl's O, the nearest metal to any H on metal and, where electrons are trapped, the nearby metal or pair of metals whose spheres gain most s electrons in r²SCAN. Beside an H, those must also match the metals that hold the electrons in our DFT code. If that leaves no O or no metal, the most changed one is added, which is that within 4 Å whose 1s level the defect moves most, up or down. In, Ga and Zn count as bonded to O within 2.65, 2.35 and 2.5 Å, and to H within 2.45, 2.2 and 2.25, and H to O within 1.3.", "film's_making": "The film is modelled by 8 cubic, periodic and stoichiometric cells of 162 atoms, with no surface and no hydrogen of their own. A learned potential cooled each from a melt, at 30 K/ps from 1,900 to 700 K, at no pressure. Most compositions were cooled more slowly, but those like this one then tend to crystallise. r²SCAN relaxed the cells to zero pressure, though a cube keeps a shear stress of about 1 GPa, and aged them: it put a vacancy (neutral, and +2) or a proton at each O, or a hydride beside each metal atom, relaxed, undid that and relaxed again, and kept any form that was over 0.04 eV lower with no O–O or metal–metal bond. A wider search can still find lower ones. A sputtered or ALD film isn't made so, and its structure may differ.", "known_errors": "Against PySCF's r²SCAN with all electrons in 11 small molecules, the gradients at In, Ga and Zn were on average 10 to 12% too small with the usual potentials, and 2 to 4% with semicore ones, which free the next s and p shells. With either they were about 4% too small at O, and 3% too large at H. In four cells of amorphous InGaZnO₄, semicore potentials raised In's by 10%, Ga's by 9% and Zn's by 4%. No value here is corrected for that. In five defects' cells with the usual potentials, a cutoff of 600 eV or four k-points moved an element's in r²SCAN by under 1% on average. No larger cell was tried, and no second code has repeated a film.", "lab_check": "Against seven measured couplings of Zn, Ga and O in crystalline oxides and hydroxides, r²SCAN's median miss was 20%, which misses our bar of 15%, LAK's 20% and HSE06's 18%. r²SCAN's were 20 to 26% too small at three Ga, 43% at the one Zn, and up to 17% too large at three O. With semicore potentials, which we tried afterwards, its median miss was 18%. We found none at In or H, or in a film.", "series": "Quadrupole couplings: added H atoms in amorphous In–Ga–Zn oxide (In:Ga:Zn = 1:1:2)", "cell": {"name": "cell 5, site 118", "atoms_with_no_defect": "In18 Ga18 Zn36 O90", "side_Å": 12.83, "film's_density_g/cm³": 5.67}, "charge": "−1", "hydrogen_is": "H on metal", "atoms_within_4_Å_of_the_defect_or_described_below,_by_their_numbers_in_this_cell,_xyz_in_Å": "H 162: 0.00 0.00 0.00; Zn 70: 1.43 0.94 -0.30; In 0: -1.67 -0.38 0.98; O 117: -1.02 -0.91 -2.25; In 5: -0.30 -2.52 -1.08; O 97: 1.01 -2.66 0.58; O 80: 2.26 1.11 1.46; O 161: 0.85 2.86 0.01; O 129: -0.70 -1.20 2.70; O 118: -1.74 1.31 2.15; Zn 58: 0.70 -0.52 -2.94; O 132: -1.85 -2.42 0.30; O 94: 2.40 0.28 -1.90; O 123: -3.07 0.19 -0.57; Ga 34: 0.66 -2.35 2.36; O 141: 1.42 -2.23 -2.17; Ga 23: 1.48 2.75 1.77; Ga 20: -2.80 -0.45 -2.26", "about_this_form": ["This form came from a search for H on metal, which usually isn't the lowest at this charge: in r²SCAN a hydroxyl beside a metal–metal bond is often lower."], "nuclei": [{"nucleus": "²H of atom 162", "is": "an H on metal", "neighbours_(and_how_many_O_each_metal_has)": "Zn at 1.73 Å (3 O), In at 1.97 Å (5 O); nearest O at 2.64 and 2.91 Å", "C_Q_MHz": {"r²SCAN": 0.06, "LAK": 0.062, "HSE06": 0.063}, "η": {"r²SCAN": 0.18, "LAK": 0.19, "HSE06": 0.18}}, {"nucleus": "¹⁷O of atom 117", "is": "the most changed O within 4 Å", "neighbours_(and_how_many_O_each_metal_has)": "Ga at 1.84 Å (4 O), Zn at 1.89 Å (4 O), In at 2.12 Å (5 O)", "from_the_defect_Å": 2.64, "in_the_perfect_film": "Ga at 1.86 Å (4 O), Zn at 1.92 Å (4 O), In at 2.13 Å (5 O)", "moved_from_there_Å": 0.39, "in_the_perfect_film_in_r²SCAN": {"C_Q_MHz": 4.5, "η": 0.67}, "C_Q_MHz": {"r²SCAN": 5.54, "LAK": 5.21, "HSE06": 5.7}, "η": {"r²SCAN": 0.53, "LAK": 0.51, "HSE06": 0.54}}, {"nucleus": "⁶⁷Zn of atom 70", "is": "the nearest metal to an H on metal", "neighbours": "O at 1.96, 1.98 and 2.03 Å; H at 1.73 Å; nearest metal Ga at 2.75 Å", "from_the_defect_Å": 1.73, "in_the_perfect_film": "O at 1.92, 1.95, 2.01 and 2.15 Å; nearest metal Ga at 2.74 Å", "moved_from_there_Å": 1.23, "in_the_perfect_film_in_r²SCAN": {"C_Q_MHz": -22.9, "η": 0.4}, "C_Q_MHz": {"r²SCAN": -12.8, "LAK": -13.0, "HSE06": -13.5}, "η": {"r²SCAN": 0.49, "LAK": 0.52, "HSE06": 0.47}}], "other_atoms_within_4_Å": {"columns": "the atom (and its neighbours), its distance from the defect in Å, C_Q in MHz in the perfect film in r²SCAN, the same here in r²SCAN, LAK and HSE06, and η here in r²SCAN", "rows": ["In 0 (5 O and 1 H, was 5 O) 1.97 390 194 190 204 0.40", "In 5 (5 O) 2.75 -188 -210 -210 -221 0.90", "O 97 (InGaZn) 2.91 4.41 4.46 4.15 4.67 0.39", "O 80 (GaZn2) 2.91 4.39 4.38 3.99 4.61 0.30", "O 161 (InGaZn) 2.98 5.41 5.44 4.97 5.65 0.72", "O 129 (InGaZn) 3.04 4.50 4.35 3.99 4.59 0.32", "O 118 (InGaZn) 3.06 4.12 3.95 3.71 4.06 0.87", "Zn 58 (4 O) 3.06 26.9 31.1 31.7 31.8 0.82", "O 132 (In2Ga) 3.06 5.40 5.15 4.77 5.38 0.73", "O 94 (GaZn3) 3.07 3.51 4.67 4.49 4.77 0.89", "O 123 (InGaZn) 3.13 5.44 5.27 4.78 5.50 0.76", "Ga 34 (4 O) 3.39 -7.8 -10.5 10.4 10.9 0.99", "O 141 (In2Zn) 3.42 2.61 -2.32 -2.05 -2.58 0.79", "Ga 23 (4 O) 3.59 -20.8 -17.8 -17.7 -18.8 0.58", "Ga 20 (4 O) 3.63 14.8 17.3 17.4 18.3 0.34"]}, "run_times": ["r²SCAN ground state, with core levels and field gradients, in VASP, 2 runs (162 to 163 atoms): 559 to 683 s each on 16 vCPUs (AMD EPYC, Intel Xeon).", "LAK ground state, with core levels and field gradients, in VASP (163 atoms): 721 s on 16 vCPUs (Intel Xeon).", "HSE06 ground state, with core levels and field gradients, in VASP (163 atoms): 4,332 s on 16 vCPUs (AMD EPYC)."]}